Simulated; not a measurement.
{"formula": "NbVS4", "space_group": "Cmm2", "property": "effective masses", "method": {"name": "r²SCAN+rVV10 without spin–orbit coupling or phonons, as the bare bands' conductivity masses, averaged over each edge's carriers at 300 K", "program": "The DFT code and BoltzTraP2 26.3.1", "known_error": "We have no test on magnets or on bands as narrow as its holes', whose masses depend strongly on the functional, and whose real carriers often hop as small polarons."}, "notes": ["The layers lie in the ac plane.", "A carrier's mass is the harmonic mean over directions.", "The distance to the next band is the least at one k-point, among the states within 0.1 eV of the edge.", "The moments are held in their order, which a real crystal may have lost at 300 K. Another order, even of nearly the same energy, can halve or double a heavy mass.", "The remaining notes are on the crystal's structure and ground state.", "Without a U, the gap in r²SCAN+rVV10 of a compound with moments on an open d shell can be several times too narrow.", "r²SCAN+rVV10 can choose the wrong magnetic order, or give one to a crystal that really has none."], "caution": "Some of these results are doubtful; see the notes after them.", "values": {"electron_mass_mₑ": 3.0, "electron_masses_by_direction_mₑ": {"along a": 2.1, "along c": 2.8, "along b": 6.4}, "electron_mass_within_layers_mₑ": 2.4, "electron_density_of_states_mass_mₑ": 3.7, "effective_density_of_conduction_states_at_300_K_per_cm3": 1.8e+20, "distance_to_the_next_conduction_band_of_its_spin_eV": 0.16, "hole_mass_mₑ": 3.9, "hole_masses_by_direction_mₑ": {"along a": 2.4, "along b": 4.5, "along c": 7.3}, "hole_mass_within_layers_mₑ": 3.6, "hole_density_of_states_mass_mₑ": 6.5, "effective_density_of_valence_states_at_300_K_per_cm3": 4.2e+20, "distance_to_the_next_valence_band_of_its_spin_eV": 0.05}, "structure": {"cell": {"a": 3.28, "b": 12.338, "c": 5.639}, "sites": [["Nb", "2a", 0, 0, 0], ["V", "2b", 0, 0.5, 0.5026], ["S", "4e", 0, 0.1222, 0.6604], ["S", "4e", 0, 0.3754, 0.1777]], "relaxed_in": "r²SCAN+rVV10", "starting_structure": "a calculated one from the Open Quantum Materials Database"}, "ground_state": {"method": "r²SCAN+rVV10", "program": "dft", "energy_above_hull_meV_per_atom": 43, "magnetic_order": "antiferromagnetic"}, "notes_on_the_results": {"notes": ["The gap of these bands, 0.41 eV, is well under HSE06's, 1.01, but HSE06 can overstate the gaps of such compounds, so either may be the nearer.", "The real crystal may be a metal, without these band edges.", "The magnetic cell is twice as large as the crystal's primitive cell. That folds the bands, so the next band can be the same one, brought from another wavevector.", "The remaining notes are on the crystal's structure and ground state.", "The crystal's relaxation moved far from the starting structure."]}, "run_times": {"this_property": ["r²SCAN+rVV10 single point with band energies, 7 runs (12 atoms, 375 k-points, spin-polarised): from 13 s (bands at 2 k-points) to 46 s (bands at 283 k-points) on 16 vCPUs (AMD EPYC), summing to 3.4 min.", "BoltzTraP2, band interpolation and Boltzmann transport (12 atoms, 12 bands, 672 irreducible k-points): 33 s on 4 vCPUs (AMD EPYC).", "Together these used 56 vCPU-minutes."]}}